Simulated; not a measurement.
{"formula": "Y8Co", "space_group": "P-62m", "property": "magnetocrystalline anisotropy and orbital moments", "method": {"name": "r²SCAN with spin–orbit coupling, in the projected form, by second variation, summed by tetrahedra", "program": "dft", "known_error": "On 20 ferromagnetic metals in our tests, given their measured structures and orders, it had the measured easy direction for 16 and the anisotropy constant within a factor of two for 10, but another order can reverse its sign. r²SCAN has no unique form for spins that can tilt. On 60 random magnets with small cells, in the DFT code but with smearing, older PAW data and coarser k-meshes, the spin–orbit part in its multicollinear form, which we trust less, differed from the projected form's by a median of 21%, and had the other sign for 6. In the projected form, second variation came within 10% of self-consistent runs for 56 of the 58 of those that had both."}, "notes": ["The anisotropy is for 0 K, and includes the dipolar energy. We haven't tested the orbital moments against measurements.", "An element's sites are numbered as they come in the structure.", "The remaining notes are on the crystal's structure and ground state.", "r²SCAN puts the magnetic metals Cr, Fe and Co too low in energy beside many of their compounds, so one that has been made can seem unstable, most of all where that element is among its competing phases.", "r²SCAN can give a metal moments that are too large, or that the real one lacks, and can choose the wrong order."], "caution": "The crystal's structure or ground state is in some doubt; see the notes after the results.", "structure": {"cell": {"a": 9.253, "c": 3.66}, "sites": [["Y", "2c", "1/3", "2/3", 0], ["Y", "3f", 0.2353, 0, 0], ["Y", "3g", 0.6124, 0, 0.5], ["Co", "1b", 0, 0, 0.5]], "relaxed_in": "r²SCAN", "starting_structure": "a calculated one from the Open Quantum Materials Database"}, "values": {"anisotropy_constant_MJ_per_m3": 0.052, "anisotropy_energy_meV_per_magnetic_atom": 0.088, "easy_axis": "a", "hard_axis": "[120]", "direction_is_clear_of_the_k_point_error": true, "orbital_moments_μB": {"spins along a": {"Y2": -0.011, "Y3": -0.003, "Co": 0.062}, "spins along c": {"Y2": -0.006, "Y3": -0.002, "Co": 0.052}}}, "ground_state": {"method": "r²SCAN", "program": "dft", "energy_above_hull_meV_per_atom": 57, "magnetic_order": "antiferromagnetic"}, "notes_on_the_results": {"notes": ["In the calculated order, spins are parallel out to 7.32 Å, and opposed in 2/3 of the Co–Co pairs at 9.25 Å and in 2/3 at 9.95 Å. The real crystal's pattern can be another.", "Spin–orbit coupling is added to the collinear state by second variation. In r²SCAN the spin moments within atomic spheres are Y2 ±0.21 and ±0.17; Y3 ±0.25 and ±0.05; Co ±1.20 μB.", "The easiest direction is a. Spins along c cost 0.088 meV per magnetic atom more, and along [120], the hardest, 0.094. The barrier between the first two is K = 0.052 MJ/m³, to within about 0.021 from the k-points and how they are summed. The order has less symmetry than the crystal, and this is for the domain whose spins are reversed by the shortest step along [110] and kept by that along a.", "In meV per magnetic atom, the energy along c less that along a is made of +0.0224 from spin–orbit coupling in second variation with smearing, +0.0715 from removing the smearing and −0.0056 from the dipolar fields between the atoms (without a sample's shape). Half the change in each element's spin–orbit energy is Y +0.0588, Co −0.0372. That splits what two elements cause together equally between them, and would add up to the first part if second order were exact. The shares leave out what removing the smearing adds, so they are at best a rough guide to which element causes the anisotropy.", "Orbital moments are means over a site's atoms, projected on orthogonalised (Löwdin) atomic orbitals, in second variation, and positive where parallel to the atom's spin.", "The dipolar part is summed over the spin density of the run without spin–orbit coupling. It leaves out each atom's field on itself, taking an atom to be all the points that lie nearest to it. With touching spheres as the atoms, it would be −0.007 meV per magnetic atom, in place of −0.006.", "In its projected form, r²SCAN sees the spin density only along the direction that is being tested, so a tilt of the spins away from that direction has no exchange field.", "The finest k-mesh has 640 points. The directions' energies are summed on it by tetrahedra, which have no smearing but converge more slowly with the k-mesh. The density, the spin and orbital moments and the elements' shares have a Gaussian smearing of 0.1 eV. The PAW data and the cutoff, of 561 eV, are the defaults of the DFT code.", "The remaining notes are on the crystal's structure and ground state.", "In its magnetic order, a distortion strains the crystal by up to 0.3% and shifts atoms by up to 0.03 Å, which is averaged out in the structure that is given."]}, "run_times": {"this_property": ["r²SCAN single point (18 atoms, 80 k-points, spin-polarised): 2.5 min on 8 vCPUs (Intel Xeon).", "NumPy and SciPy, dipolar sum over the spin density: 14 s on 8 vCPUs (Intel Xeon).", "r²SCAN single point with force-theorem magnetic anisotropy, continued from the converged state, 2 runs (18 atoms, 80 k-points, spin-polarised): 3.8 min and 19 min (640-point k-mesh for the non-self-consistent bands) on 8 vCPUs (Intel Xeon).", "Together these used 3.4 vCPU-hours."]}}